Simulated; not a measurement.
{"material": "amorphous SiO₂/largely crystalline HfO₂ with an oxide layer of 75% In and 25% Sr", "family": "dipole layers between amorphous silica and largely crystalline hafnia", "design": {"dopant": "In", "codopant": "Sr", "share": 25}, "added_cations_1e14_per_cm2": {"In": 5.44, "Sr": 1.81}, "method": "Learned potentials made this structure. NEP89 quenched the two films, and PET-MAD relaxed them, and then, with every mass set to 25 u, melted the middle of the stack at 5000 K, held it at 3200 K for 4.5 ps, cooled it to 1400 K in 9 ps and then to 100 K, and relaxed it. r²SCAN at 500 eV (PAW, Γ point, dipole correction) then relaxed it for up to 12 steps, towards 0.12 eV/Å. Atoms tagged 0 stayed where the potentials put them, and those tagged 2 moved as one body. The undoped stacks' and crystalline oxides' values were calculated beforehand in the DFT code, with the same PAW files. A threshold shift is the vacuum step of a blank, which is the same stack with a layer of HfO₂, less this stack's.", "check_against_measurements": "This method missed its check: for six elements, differences between mean shifts were 0.32 V off, where 0.25 was allowed and predicting no change gives 0.44. That supports a large change's direction, and not its size. The other quantities are unchecked. No measured shift was compared for In. Measured with Sr alone, in other stacks: the most negative of five caps of unknown dose (Kirsch et al., Applied Physics Letters, 2008), whose shifts were 0.25 to 0.6 V in size (Sivasubramani et al., VLSI Symposium 2007).", "limits": "There is no silicon channel, gate metal or fixed charge, and the layer was put at the interface by hand. The potentials have no explicit long-range electrostatics. PET-MAD's energies favour large dipoles more than r²SCAN's do, so it probably exaggerates differences between layers. The slab's free faces can set its gap. The melt's height is fixed by an assumed volume for each oxide, which the added thickness mostly repeats.", "note": "This is one small glass. Its step scatters from glass to glass by 0.6 to 1.2 V, depending on the layer, so only the mean of many is a prediction. A state's shares are as the DFT code divides it among the atoms, and another division would give other shares.", "zero_of_the_shifts": "The blank only adds HfO₂ to HfO₂, which should shift nothing, yet its vacuum step lies 0.26 ± 0.05 V from that of the stack with no layer, for an unknown cause. So the zero of these shifts is unsure by about that much, and those from the blank were mostly more negative than the measured ones.", "threshold_shift_of_all_cells_V": {"mean": -0.549, "standard_error": 0.076, "cells": 127, "mean_from_the_stack_with_no_layer": -0.278}, "r2SCAN": {"vacuum_step_hafnia_less_silica_eV": -2.401, "slab_gap_eV": 2.834, "highest_filled_state_shares": {"O": 0.93, "Si": 0.04, "Hf": 0.0, "In": 0.0, "Sr": 0.03}, "lowest_empty_state_shares": {"O": 0.56, "Si": 0.03, "Hf": 0.05, "In": 0.34, "Sr": 0.02}, "threshold_shift_V": 1.311, "largest_force_left_eV_per_angstrom": 0.091, "dopants": {"In": {"effective_coordination_number": 4.46, "oxygen_bond_angstrom": 2.099, "share_of_its_oxygens_on_Si": 0.5, "share_of_its_oxygens_on_Hf": 0.55}, "Sr": {"effective_coordination_number": 5.54, "oxygen_bond_angstrom": 2.532, "share_of_its_oxygens_on_Si": 0.83, "share_of_its_oxygens_on_Hf": 0.5}}, "Si_O_Si_bridges": 37, "oxygens_on_one_Si": 22, "O_O_bonds": 0}, "structure_from_the_learned_potentials": {"cell_angstrom": [10.5, 10.5, 29.0], "elements": "O O O Si O O Si Si O O O O O O Si O O Si Si O O O Si O O Si Si Si Si O O O Si Si O O O O O O O O O Si O Si O O O O O O Si Si Si O Si O Si O Si O O Si O Si Si O O O O O O O Hf Hf O O O Hf O O O Hf O Hf Hf O O O O Hf O Hf O O Hf O Hf O Hf O O Hf O Hf O O O O O O Hf O O O O Hf Hf Hf O O O O O Hf O Hf O O O Hf Hf Hf O O Hf O Hf O O O O O In In O In O O In O O O In O Sr Sr In O O O O", "tags": "0101010001001100011110011111000000101000011100110011001110000000111100112121111221111222211111112111122221221222211122112221111212112112212211211111111111111111111", "positions_angstrom": [[1.491, 1.993, 8.739], [1.935, 4.354, 9.959], [9.067, 2.102, 5.233], [5.91, 7.95, 11.334], [9.126, 8.83, 7.391], [5.49, 3.634, 11.826], [10.117, 4.784, 8.115], [3.852, 3.66, 6.402], [1.049, 8.034, 7.457], [5.906, 8.979, 12.575], [8.272, 7.332, 5.39], [5.706, 0.946, 7.96], [7.228, 2.131, 9.672], [0.444, 10.17, 8.729], [5.2, 6.271, 7.016], [8.322, 10.027, 5.195], [3.523, 3.583, 7.962], [0.757, 0.876, 9.702], [1.502, 4.577, 11.503], [0.348, 3.626, 12.129], [7.442, 7.741, 10.83], [2.605, 4.09, 5.49], [10.39, 8.672, 8.393], [7.961, 6.52, 13.422], [1.03, 6.059, 11.999], [10.13, 0.46, 11.892], [10.058, 4.44, 15.948], [4.041, 2.988, 11.846], [1.323, 4.971, 5.864], [8.034, 4.657, 5.587], [4.728, 7.453, 6.011], [4.507, 6.543, 8.464], [7.152, 0.854, 8.711], [3.943, 8.838, 6.306], [2.513, 7.599, 10.036], [4.949, 4.838, 6.312], [9.839, 4.692, 9.675], [9.481, 3.463, 7.411], [6.614, 1.457, 5.514], [8.233, 0.871, 7.492], [0.058, 4.29, 5.125], [7.566, 9.991, 9.541], [1.172, 0.26, 11.228], [3.776, 7.856, 9.142], [1.112, 4.947, 7.492], [1.286, 8.006, 5.845], [9.856, 1.451, 10.498], [3.57, 2.425, 10.383], [4.82, 10.1, 5.88], [6.773, 6.34, 7.278], [10.003, 1.03, 13.371], [9.712, 8.137, 9.746], [9.26, 3.594, 5.794], [5.319, 1.043, 6.37], [2.654, 3.106, 9.215], [2.998, 7.18, 14.899], [1.704, 0.307, 16.454], [9.29, 6.03, 7.475], [9.034, 8.709, 5.766], [0.013, 8.662, 5.117], [8.076, 6.075, 6.394], [2.578, 8.879, 5.456], [1.52, 6.485, 5.367], [8.101, 0.973, 5.869], [5.365, 6.532, 11.973], [6.289, 3.243, 15.595], [8.44, 8.93, 10.4], [9.11, 9.703, 11.698], [3.565, 8.89, 7.886], [4.25, 2.17, 5.974], [2.264, 9.501, 17.253], [2.912, 4.151, 12.313], [6.84, 5.419, 23.177], [0.053, 7.549, 19.952], [4.128, 5.656, 23.277], [4.586, 10.111, 19.393], [8.934, 5.876, 18.651], [8.296, 8.643, 18.214], [2.882, 4.022, 16.024], [4.244, 1.754, 23.316], [8.152, 0.305, 23.319], [1.18, 10.404, 19.657], [6.889, 3.606, 19.903], [8.557, 7.595, 19.75], [4.031, 4.269, 18.853], [6.909, 7.347, 22.49], [1.346, 3.612, 21.708], [5.206, 7.369, 23.71], [10.425, 3.537, 23.296], [0.511, 4.557, 17.267], [7.349, 2.288, 14.852], [0.428, 5.52, 19.056], [2.179, 6.293, 20.14], [7.597, 1.936, 19.085], [8.283, 1.396, 20.965], [7.777, 1.054, 17.205], [9.502, 9.127, 23.112], [3.579, 8.206, 19.367], [4.297, 6.163, 19.318], [6.493, 3.936, 17.082], [3.747, 2.899, 17.507], [7.968, 8.105, 23.883], [8.255, 6.229, 21.346], [9.118, 5.156, 22.871], [5.635, 2.003, 21.883], [0.687, 1.845, 18.997], [2.658, 2.163, 22.235], [4.838, 5.444, 21.462], [6.432, 0.29, 19.751], [2.274, 5.069, 22.714], [2.922, 0.046, 23.476], [8.427, 9.06, 21.402], [6.33, 3.925, 21.729], [5.001, 2.235, 15.96], [3.456, 9.975, 21.176], [9.443, 2.477, 18.667], [10.201, 6.816, 23.356], [4.117, 8.983, 22.946], [2.193, 5.858, 16.148], [8.964, 1.12, 15.346], [4.575, 3.704, 23.791], [5.436, 0.064, 23.437], [7.963, 3.344, 22.775], [6.557, 7.304, 16.091], [5.21, 9.309, 17.707], [7.258, 5.824, 17.33], [10.007, 2.91, 15.472], [9.329, 1.848, 22.653], [2.542, 0.532, 15.098], [0.15, 0.399, 23.264], [3.84, 6.396, 17.342], [6.467, 5.054, 12.818], [6.772, 0.164, 21.811], [1.692, 8.46, 18.9], [1.402, 3.626, 19.634], [2.821, 7.397, 23.172], [1.631, 0.267, 21.743], [0.476, 5.262, 14.814], [1.237, 6.874, 21.965], [5.742, 8.818, 21.543], [0.346, 1.849, 21.143], [10.496, 5.156, 21.25], [0.779, 8.843, 22.079], [6.283, 6.547, 19.035], [4.56, 0.73, 14.497], [9.744, 5.477, 12.964], [4.93, 8.475, 10.174], [7.081, 9.592, 16.904], [5.449, 9.551, 15.117], [1.197, 6.918, 17.676], [7.114, 8.3, 14.128], [8.194, 9.759, 15.074], [5.886, 4.462, 14.598], [8.182, 4.281, 12.152], [8.69, 3.235, 10.473], [3.854, 1.835, 12.97], [2.91, 7.539, 12.316], [1.586, 2.653, 14.07], [4.421, 8.063, 16.207], [1.93, 1.734, 17.357], [8.658, 5.189, 16.037], [4.036, 1.354, 18.772], [0.106, 0.315, 16.321]]}, "structure_after_r2SCAN": {"cell_angstrom": [10.5, 10.5, 29.0], "elements": "O O O Si O O Si Si O O O O O O Si O O Si Si O O O Si O O Si Si Si Si O O O Si Si O O O O O O O O O Si O Si O O O O O O Si Si Si O Si O Si O Si O O Si O Si Si O O O O O O O Hf Hf O O O Hf O O O Hf O Hf Hf O O O O Hf O Hf O O Hf O Hf O Hf O O Hf O Hf O O O O O O Hf O O O O Hf Hf Hf O O O O O Hf O Hf O O O Hf Hf Hf O O Hf O Hf O O O O O In In O In O O In O O O In O Sr Sr In O O O O", "tags": "0101010001001100011110011111000000101000011100110011001110000000111100112121111221111222211111112111122221221222211122112221111212112112212211211111111111111111111", "positions_angstrom": [[1.491, 1.993, 8.739], [1.939, 4.373, 9.926], [9.067, 2.102, 5.233], [5.878, 8.071, 11.324], [9.126, 8.83, 7.391], [5.448, 3.796, 11.69], [10.117, 4.784, 8.115], [3.852, 3.66, 6.402], [1.049, 8.034, 7.457], [6.056, 9.232, 12.424], [8.272, 7.332, 5.39], [5.706, 0.946, 7.96], [7.227, 2.122, 9.682], [0.437, 10.173, 8.705], [5.2, 6.271, 7.016], [8.322, 10.027, 5.195], [3.523, 3.583, 7.962], [0.754, 0.872, 9.675], [1.495, 4.604, 11.46], [0.327, 3.651, 12.068], [7.368, 7.725, 10.744], [2.605, 4.09, 5.49], [10.39, 8.672, 8.393], [7.978, 6.565, 13.316], [1.035, 6.088, 11.957], [10.114, 0.425, 11.84], [10.037, 4.402, 15.809], [4.05, 3.045, 11.775], [1.323, 4.971, 5.864], [8.034, 4.657, 5.587], [4.728, 7.453, 6.011], [4.507, 6.543, 8.464], [7.152, 0.854, 8.711], [3.943, 8.838, 6.306], [2.432, 7.559, 9.952], [4.949, 4.838, 6.312], [9.841, 4.696, 9.676], [9.481, 3.463, 7.411], [6.614, 1.457, 5.514], [8.233, 0.871, 7.492], [0.058, 4.29, 5.125], [7.544, 9.983, 9.525], [1.163, 0.219, 11.195], [3.728, 7.836, 9.118], [1.112, 4.947, 7.492], [1.286, 8.006, 5.845], [9.855, 1.438, 10.475], [3.56, 2.424, 10.349], [4.82, 10.1, 5.88], [6.773, 6.34, 7.278], [10.018, 0.987, 13.32], [9.698, 8.126, 9.736], [9.26, 3.594, 5.794], [5.319, 1.043, 6.37], [2.643, 3.114, 9.198], [2.957, 7.182, 14.746], [1.723, 0.296, 16.317], [9.29, 6.03, 7.475], [9.034, 8.709, 5.766], [0.013, 8.662, 5.117], [8.076, 6.075, 6.394], [2.578, 8.879, 5.456], [1.52, 6.485, 5.367], [8.101, 0.973, 5.869], [5.339, 6.739, 12.139], [6.289, 3.183, 15.454], [8.405, 8.905, 10.363], [9.092, 9.672, 11.663], [3.565, 8.89, 7.886], [4.25, 2.17, 5.974], [2.284, 9.486, 17.109], [2.884, 4.143, 12.279], [6.794, 5.397, 22.996], [0.018, 7.522, 19.783], [4.082, 5.634, 23.096], [4.547, 10.076, 19.206], [8.899, 5.856, 18.484], [8.314, 8.6, 18.017], [2.866, 4.012, 15.867], [4.198, 1.732, 23.136], [8.106, 0.283, 23.138], [1.154, 10.387, 19.476], [6.88, 3.614, 19.742], [8.526, 7.578, 19.573], [4.023, 4.238, 18.702], [6.863, 7.325, 22.31], [1.3, 3.59, 21.527], [5.16, 7.347, 23.529], [10.38, 3.515, 23.115], [0.48, 4.504, 17.128], [7.352, 2.242, 14.704], [0.386, 5.482, 18.891], [2.135, 6.25, 19.972], [7.542, 1.93, 18.914], [8.24, 1.376, 20.782], [7.748, 1.019, 17.063], [9.456, 9.105, 22.931], [3.522, 8.18, 19.226], [4.255, 6.132, 19.162], [6.478, 3.835, 16.965], [3.761, 2.891, 17.33], [7.922, 8.083, 23.703], [8.209, 6.207, 21.165], [9.072, 5.134, 22.69], [5.589, 1.981, 21.703], [0.64, 1.824, 18.804], [2.612, 2.141, 22.054], [4.792, 5.422, 21.281], [6.386, 0.268, 19.58], [2.228, 5.047, 22.533], [2.876, 0.024, 23.295], [8.381, 9.038, 21.221], [6.284, 3.903, 21.548], [4.987, 2.19, 15.777], [3.425, 9.984, 20.996], [9.395, 2.46, 18.501], [10.155, 6.794, 23.176], [4.071, 8.961, 22.765], [2.163, 5.848, 15.975], [8.967, 1.095, 15.241], [4.529, 3.682, 23.61], [5.39, 0.042, 23.256], [7.917, 3.322, 22.594], [6.542, 7.237, 15.933], [5.212, 9.221, 17.573], [7.223, 5.765, 17.18], [10.012, 2.88, 15.324], [9.283, 1.826, 22.473], [2.544, 0.481, 14.938], [0.104, 0.377, 23.083], [3.803, 6.358, 17.192], [6.446, 5.136, 12.76], [6.726, 0.142, 21.63], [1.648, 8.432, 18.724], [1.365, 3.592, 19.457], [2.775, 7.375, 22.991], [1.585, 0.245, 21.562], [0.442, 5.267, 14.703], [1.192, 6.852, 21.784], [5.696, 8.796, 21.362], [0.298, 1.824, 20.955], [10.445, 5.125, 21.069], [0.734, 8.821, 21.899], [6.241, 6.512, 18.867], [4.585, 0.672, 14.326], [9.733, 5.492, 12.871], [4.804, 8.494, 10.213], [7.065, 9.562, 16.759], [5.442, 9.496, 14.977], [1.163, 6.886, 17.503], [7.126, 8.327, 13.98], [8.228, 9.736, 14.957], [5.9, 4.445, 14.508], [8.15, 4.307, 12.119], [8.681, 3.243, 10.459], [3.923, 1.875, 12.881], [2.767, 7.742, 12.225], [1.606, 2.63, 13.965], [4.42, 8.004, 16.056], [1.956, 1.729, 17.194], [8.617, 5.111, 15.895], [4.076, 1.329, 18.552], [0.114, 0.315, 16.264]]}, "run_times": ["melt and quench of 2 cells with the learned potential PET-MAD, 64 runs (163 atoms): 2,027 to 4,912 s each on 4 vCPUs (AMD EPYC, Intel Xeon).", "r²SCAN relaxation, 127 runs (163 atoms): 136 to 1,043 s each on 16 vCPUs (AMD EPYC, Intel Xeon).", "HSE06 single point, 4 runs (163 atoms): 420 to 833 s each on 16 vCPUs (AMD EPYC, Intel Xeon)."]}